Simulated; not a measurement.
{"formula": "C14H24Cu2O22", "space_group": "P-1", "property": "effective masses", "method": {"name": "r²SCAN+rVV10 without spin–orbit coupling or phonons, as the bare bands' conductivity masses, averaged over each edge's carriers at 300 K", "program": "The DFT code and BoltzTraP2 26.3.1"}, "notes": ["A carrier's mass is the harmonic mean over directions.", "The distance to the next band is the least at one k-point, among the states within 0.1 eV of the edge.", "A density-of-states mass is that of one band with both spins which would hold as many carriers.", "The moments are held in their order, which a real crystal may have lost at 300 K. Another order, even of nearly the same energy, can halve or double a heavy mass.", "Values are capped at 50 mₑ. A heavier mass is only rough, and the interpolation's noise can make it far too light.", "Coordinates of k are in the reciprocal axes of the conventional cell.", "The remaining notes are on the crystal's structure and ground state.", "r²SCAN binds monovalent Cu in oxides too weakly against divalent Cu and the metal, by about 0.1 eV for each Cu atom in our test against measurement. So it makes Cu₂O unstable against CuO and Cu, though the real one is stable.", "Without a U, the gap in r²SCAN+rVV10 of a compound with moments on an open d shell can be several times too narrow.", "r²SCAN+rVV10 can choose the wrong magnetic order, or give one to a crystal that really has none."], "caution": "Some of these results are doubtful; see the notes after them.", "values": {"electron_mass_mₑ": "over 50", "electron_masses_by_direction_mₑ": {"at 7° from c": 33, "at 13° from the normal to the bc plane": "over 50", "at 11° from the normal to the ac plane": "over 50"}, "electron_density_of_states_mass_mₑ": 13, "effective_density_of_conduction_states_at_300_K_per_cm3": 1.1e+21, "conduction_bottom_at": "zone-boundary point k = (0, 0, 0.5)", "distance_to_the_next_conduction_band_of_its_spin_eV": 0.0, "distance_to_the_conduction_bottom_of_the_other_spin_eV": 2.6, "hole_mass_mₑ": 15, "hole_masses_by_direction_mₑ": {"along c": 6.0, "at 6° from the normal to the bc plane": 41, "at 27° from the normal to the ac plane": "over 50"}, "hole_density_of_states_mass_mₑ": 7.7, "effective_density_of_valence_states_at_300_K_per_cm3": 5.3e+20, "valence_top_at": "zone-boundary point k = (0.5, 0, 0)", "distance_to_the_next_valence_band_of_its_spin_eV": 0.0, "distance_to_the_valence_top_of_the_other_spin_eV": 0.16}, "structure": {"cell": {"a": 7.671, "b": 8.636, "c": 9.347, "alpha": 61.74, "beta": 81.61, "gamma": 67.48}, "sites": [["Cu", "2i", 0.1681, 0.1088, 0.3453], ["H", "2i", 0.0078, 0.3512, 0.7887], ["H", "2i", 0.0984, 0.6391, 0.845], ["H", "2i", 0.1332, 0.6172, 0.6802], ["H", "2i", 0.2704, 0.4208, 0.5838], ["H", "2i", 0.3014, 0.6061, 0.4569], ["H", "2i", 0.3356, 0.6581, 0.9055], ["H", "2i", 0.3599, 0.9278, 0.8973], ["H", "2i", 0.4098, 0.819, 0.5593], ["H", "2i", 0.4425, 0.4293, 0.2338], ["H", "2i", 0.4459, 0.6993, 0.1638], ["H", "2i", 0.4334, 0.2708, 0.2009], ["H", "2i", 0.5071, 0.8706, 0.3935], ["C", "2i", 0.008, 0.7824, 0.1266], ["C", "2i", 0.0576, 0.0666, 0.8114], ["C", "2i", 0.1288, 0.1237, 0.6402], ["C", "2i", 0.1474, 0.0861, 0.0145], ["C", "2i", 0.2056, 0.7512, 0.0637], ["C", "2i", 0.2199, 0.9412, 0.9455], ["C", "2i", 0.2896, 0.1688, 0.016], ["O", "2i", 0.0353, 0.6479, 0.756], ["O", "2i", 0.0751, 0.0659, 0.5589], ["O", "2i", 0.0763, 0.0169, 0.1716], ["O", "2i", 0.2367, 0.6373, 0.9866], ["O", "2i", 0.2368, 0.2136, 0.5939], ["O", "2i", 0.2841, 0.5342, 0.571], ["O", "2i", 0.3081, 0.1794, 0.1443], ["O", "2i", 0.3351, 0.6582, 0.1983], ["O", "2i", 0.379, 0.2205, 0.8918], ["O", "2i", 0.3839, 0.8751, 0.4408], ["O", "2i", 0.4825, 0.698, 0.7556]], "relaxed_in": "r²SCAN+rVV10", "starting_structure": "a measured one from the Crystallography Open Database"}, "ground_state": {"method": "r²SCAN+rVV10", "program": "dft", "energy_above_hull_meV_per_atom": 133, "magnetic_order": "ferromagnetic", "kind_of_order_is_decided_in_this_method": false}, "notes_on_the_results": {"notes": ["Electrons, whose edge lies at the zone-boundary point k = (0, 0, 0.5): 33.0 mₑ at 7° from c, 81 at 13° from the normal to the bc plane and 270 at 11° from the normal to the ac plane, with a harmonic mean of 65. Their density-of-states mass, that of one band with both spins which would hold as many carriers as all their valleys do, is 12.6 mₑ. At the edge's own wavevector, the next band of its spin lies 0.06 eV higher. Among the states within 0.1 eV of the edge, that vertical distance falls to zero. The other spin's edge lies about 2.60 eV higher.", "Holes, whose edge lies at the zone-boundary point k = (0.5, 0, 0): 6.05 mₑ along c, 41.1 at 6° from the normal to the bc plane and 130 at 27° from the normal to the ac plane, with a harmonic mean of 15.2. Their density-of-states mass, that of one band with both spins which would hold as many carriers as all their valleys do, is 7.66 mₑ. At the edge's own wavevector, the next band of its spin lies 0.09 eV lower. Among the states within 0.1 eV of the edge, that vertical distance falls to zero. The other spin's edge lies about 0.16 eV lower.", "HSE06 puts the valence top near k = (0.33, 0, −0.33), so the holes' masses may differ from these.", "The gap of these bands, 2.04 eV, is well under HSE06's, 4.42, but HSE06 can overstate the gaps of such compounds, so either may be the nearer.", "The remaining notes are on the crystal's structure and ground state.", "The magnetic order is undecided, since the lowest states are too close to rank with confidence.", "The gap depends on the order: in r²SCAN+rVV10 and on the same k-points, another state, with opposed spins and no net moment, has a gap that is 0.07 eV wider."], "on_the_method": {"known_error": "We have no test on magnets or on bands as narrow as its electrons' and holes', whose masses depend strongly on the functional, and whose real carriers often hop as small polarons."}}, "run_times": {"this_property": ["r²SCAN+rVV10 single point with band energies, 4 runs (62 atoms, 96 k-points, spin-polarised): from 72 s (bands at 62 k-points) to 2.2 min (bands at 320 k-points) on 16 vCPUs (AMD EPYC), summing to 7.5 min.", "BoltzTraP2, band interpolation and Boltzmann transport (62 atoms, 9 bands, 260 irreducible k-points): 5 s on 4 vCPUs (AMD EPYC).", "Together these used 2.0 vCPU-hours."]}}